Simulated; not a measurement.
{"formula": "TlCuUS3", "space_group": "Cmcm", "property": "band gap", "method": {"name": "HSE06, without phonons or spin–orbit coupling", "program": "dft", "known_error": "We have no test on such magnets, and in our tests on four magnetic dioxides of actinides HSE06 missed the measured gap by 0.3 eV on average."}, "notes": ["The least direct gap is taken within one spin.", "Spin–orbit coupling, which is left out, may narrow this gap.", "In our tests on 202 insulators with thallium, it took 0.15 eV off the gap in the median, and up to 1.0.", "HSE06's band edges were sought on its k-mesh, at points where the ground state's bands lie at or near their edges, and where its own levels pointed to a narrower gap. So a place that symmetry doesn't fix is usually taken from those bands, and is only rough.", "HSE06 with spin–orbit coupling isn't set up here for magnets.", "Coordinates of k are in the reciprocal axes of the conventional cell.", "The remaining notes are on the crystal's structure and ground state.", "A partly filled 5f shell has several states in r²SCAN, and a calculation can end in one that is up to 0.1 eV per atom above the lowest, with another gap and another ranking of the magnetic orders.", "The ground state's moments on uranium are the spins alone, without the orbital moments that spin–orbit coupling brings. The real moments on uranium, and their order, may be quite different, or they may vanish.", "r²SCAN puts the filled 5f levels of uranium too high and the empty ones too low, so the real gap may be much wider than r²SCAN's.", "r²SCAN can choose the wrong magnetic order, or give one to a crystal that really has none."], "caution": "Some of these results are doubtful; see the notes after them.", "structure": {"cell": {"a": 3.964, "b": 14.081, "c": 10.39}, "sites": [["Tl", "4c", 0, 0.2546, 0.25], ["Cu", "4c", 0, 0.5361, 0.25], ["U", "4a", 0, 0, 0], ["S", "4c", 0, 0.9421, 0.25], ["S", "8f", 0, 0.3758, 0.5644]], "relaxed_in": "r²SCAN", "starting_structure": "a calculated one from the Alexandria database"}, "values": {"band_gap_eV": 2.03, "gap_type": "indirect", "valence_top_at": "Γ", "conduction_bottom_at": "near k = (0.4, 1, 0)", "least_direct_gap_eV": 2.24, "least_direct_gap_at": "zone-boundary point k = (0.5, 0.5, 0)", "band_gap_with_spin_orbit_eV": null}, "ground_state": {"method": "r²SCAN", "program": "dft", "energy_above_hull_meV_per_atom": 0, "band_gap_eV": 0.38, "band_gap_with_spin_orbit_eV": 0.0, "magnetic_order": "ferromagnetic", "kind_of_order_is_decided_in_this_method": false}, "notes_on_the_results": {"notes": ["Both edges belong to the majority spin.", "HSE06's state is the lower of two that were found with the d or f orbitals filled differently, by 3 meV per atom.", "The remaining notes are on the crystal's structure and ground state.", "The magnetic order is undecided, since the lowest states are too close to rank with confidence."]}, "run_times": {"this_property": ["HSE06 single point with band energies, 2 runs (12 atoms, 24 k-points, bands at 4 k-points, spin-polarised): 10 to 15 min each on 16 vCPUs (Intel Xeon).", "PBEsol+U single point, with its SCF unconverged (12 atoms, 10 k-points, spin-polarised): 85 s on 4 vCPUs (Intel Xeon).", "PBEsol+U single point, 2 runs (12 atoms, 10 k-points, spin-polarised): 21 s to 6.1 min each on 4 vCPUs (Intel Xeon).", "PBEsol+U search for the lowest filling of the orbitals (12 atoms, 10 k-points, spin-polarised, light settings): 4.0 min on 4 vCPUs (Intel Xeon).", "Together these used 7.5 vCPU-hours."]}}